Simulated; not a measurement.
{"formula": "InGa2Sn2", "space_group": "I4/mmm", "property": "optical response and colour of a metal", "method": {"name": "r²SCAN", "program": "dft", "known_error": "In our tests on 21 metals, its reflectance near 633 nm missed the measured one by 4 percentage points in the median, but by 19 to 28 in copper, TiN and AuAl₂, and in an earlier test by 38 in VN."}, "notes": ["The spectrum is that of independent particles, without local fields or spin–orbit coupling. The free electrons' damping isn't calculated, but taken as 0.1 eV. The transitions between bands are smeared by 0.1 eV, and their lifetimes, which would smooth peaks and dips, are left out.", "A reflectance is a flat surface's at normal incidence, and the colour is that of its mirror reflection in daylight. They and ε are means over polarisations. The film is free-standing and has that mean ε, and the sunlight is AM1.5G. The sphere is far smaller than the wavelength, and a value for a range is a mean over photon energy.", "The lowest plasmon is taken as the first energy at which ε₁ rises through zero with an ε₂ under 2, or under 5 if that zero is sharp. The strongest peak of energy loss can lie far higher. Over 8 eV ε₁ often grazes zero, so the plasmon can be many eV wide, and another zero could have counted. Its energy hasn't been tested against measurement.", "The remaining notes are on the crystal's structure and ground state.", "r²SCAN puts grey tin, the reference for Sn, about 0.1 eV per atom too far below white tin, the metal (against the real difference in Mehl et al., arXiv:2010.07168). So a metal's formation energy can be about 0.1 eV too high for each Sn atom, as our fit to measured intermetallics also finds, with a wide scatter. That changes its energy above the hull only where elemental Sn is a competing phase."], "structure": {"cell": {"a": 4.854, "c": 10.775}, "sites": [["In", "2a", 0, 0, 0], ["Ga", "4e", 0, 0, 0.3865], ["Sn", "4d", 0, 0.5, 0.25]], "relaxed_in": "r²SCAN", "starting_structure": "a calculated one from the Alexandria database"}, "values": {"unscreened_plasma_energy_of_free_electrons_eV": 6.01, "least_unscreened_plasma_energy_over_polarisations_eV": 4.11, "polarisation_of_plasmon_and_onset": "across c", "lowest_plasmon_eV": 12.76, "interband_onset_eV": null, "reflectance_percent": {"450 nm": 77, "550 nm": 75, "633 nm": 74, "650 nm": 73}, "permittivity_at_633_nm": {"ε1": -15, "ε2": 46}, "interband_ε2": {"0.5 eV": 50, "0.75 eV": 80, "1 eV": 53, "1.25 eV": 51, "1.5 eV": 39, "2 eV": 43, "3 eV": 16, "5 eV": 2.7}, "plasmonic_quality_−ε1/ε2_at_633_nm": 0.34, "colour_CIELAB": {"L*": 89, "a*": 0, "b*": -1, "C*": 1}, "sunlight_absorbed_by_an_opaque_piece_percent": 27, "daylight_through_a_10_nm_film_percent": 9, "width_of_hyperbolic_range_eV": 0.0, "absorption_of_a_small_sphere_in_water_um2_per_um3": {"400 to 700 nm": 6.3, "700 to 1350 nm": 2.3}, "mean_interband_ε2_from_800_to_2500_nm": 57}, "ground_state": {"method": "r²SCAN", "program": "dft", "energy_above_hull_meV_per_atom": 126, "magnetic_order": "none"}, "notes_on_the_results": {"notes": ["The free electrons' plasma energy is 6.01 eV (6.8 across c and 4.1 along c). The plasmon is given for light polarised across c, where the crystal conducts best. With the transitions between bands, the lowest plasmon lies at 12.76 eV, where that polarisation's ε₁ rises through zero and ε₂, with the free electrons' part, is 0.14.", "Up to 8 eV, the mean ε₂ of the transitions between bands has local peaks of 80 at 0.8 eV and 48 at 1.9 eV. For light polarised across c, the ε₂ of the transitions between bands is already over 1 at 0.3 eV, the lowest energy that is looked at, so no onset is given. A clear window, in which it stays under 1 just above the plasmon, is looked for only where the plasmon lies under 5 eV.", "At 633 nm, by axis, ε is −27 + 40i across c and 6.9 + 58i along c. Depending on the polarisation, it reflects 76% across c and 68% along c, a contrast of 9 points by the unrounded values.", "The absorption of a small sphere of it in water has no strong, clear peak between 0.5 and 5 eV, but rises to 64 μm² per μm³ by 5 eV. The sphere's plasmon needs ε₁ near −3.5 and a small ε₂.", "From 0.82 eV to 2.07 eV, ε₁ is negative for one polarisation and positive for another. But to count as hyperbolic it has to be larger in size than ε₂ in both, and no such range is 0.05 eV wide. Within that stretch it comes nearest at 1.52 eV, where ε is −30 + 45i across c and 31 + 27i along c."]}, "run_times": {"this_property": ["r²SCAN single point with independent-particle optics (5 atoms, 512 k-points, 71 bands, k·p interpolation between the k-points): 80 s on 4 vCPUs (Intel Xeon)."]}}